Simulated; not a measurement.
{"defect": "a dangling bond on C, backed by three Si", "passivant": "H", "place": "0.9 Å into the 4H-SiC from interface 2, the C face, (000-1), of 4H-SiC under SiO₂", "stack": "SiO₂ on the polar faces of 4H-SiC (model 2)", "series": ["H on the dangling bonds in a stack of SiO₂ on the polar faces of 4H-SiC (model 2)"], "model": "The clean cell has 280 atoms and is 11.1 × 11.1 Å in the plane. It repeats 15 Å of 4H-SiC and 11 Å of amorphous SiO₂, with no vacuum. In the plane the 4H-SiC has r²SCAN's lattice constant (a = 3.078 Å). The film is one small, fully bonded network of about 2.3 g/cm³, which stands in for the glass. Interface 1 has 11 Si–O bonds to the film, with one C adatom on three Si. Interface 2 has six C–Si and three C–O bonds to the film. The cell is one of 48 networks that were annealed by switching bonds under a model of springs, with eight H atoms on chosen sorts of site. The learned potential PET-MAD relaxed the lowest, and r²SCAN chose among eight for a low energy, a clean gap, a small field in the channel and a usual density. The cell was aged until 47 anneals and pushes with PET-MAD proposed nothing that r²SCAN put 0.01 eV lower. r²SCAN then relaxed its atoms and its period. A real interface has many local structures, and this is only one. The disorder of so small a cell leaves a built-in field of about 0.6 V/nm in the film, in HSE06, which shifts its levels with depth.", "method": "Plane-wave PAW DFT in our DFT code, with waves that fade out about a cutoff of 510 eV and end at 561, the one k-point (¼, ¼, ¼) and 0.01 eV of Gaussian smearing. The meta-GGA r²SCAN and the screened hybrid HSE06 each relaxed all the atoms, at a fixed lattice. The learned potential PET-MAD, which knows no charge, relaxed 12 starts of the bare defect and 13 with the passivant, and proposed their forms. Rough neutral single points, and then the relaxed states' orbitals, suggested which charges could be stable with the Fermi level between about -1.6 and 4.7 eV on HSE06's scale below. No charge past ±4 was tried, nor past ±2 in a cell that differs from the clean one only by an O atom or an added H. r²SCAN relaxed the likeliest forms, and any that were built by rule, with the charge +1, 0 or −1 when bare and 0 with the passivant. In each charge that the passivated one held, it also relaxed any new form among the lowest two that another learned potential found from those forms and 32 or more distortions. HSE06 relaxed the lowest of them, and further starts. Each charge's lowest state was then solved again with a free spin and a search for lower electronic states. A charge counts only if it stays at the defect, and its periodic images are removed by this study's own solution of Komsa and Pasquarello's model for layered dielectrics. The single points are only of the charges that HSE06 holds. So small a cell can't show a shallow level. A layer's band edges are calculated apart, in the same functional on a k-mesh, and lined up by the potential at its inner atoms. They are the bulk material's, and lack a thin layer's confinement, though a monolayer's are those of the lone sheet. A crystal's have r²SCAN's shift from spin–orbit coupling, which nothing else has, and a glass's lie in the tails of its bands. No energy has vibrations or temperature.", "known_errors": "Against 10 measured activation energies of H₂'s reaction with dangling bonds and of the H's loss, with zero-point terms, HSE06 was 0.35 eV off on average (16% of their size). That missed our marks, but beat predicting no change between like cases. The others' mean misses were: HISS 0.36 eV (17%), r²SCAN 0.39 eV (18%). At the Si and Ge of a channel, its barriers counted from H₂ in the gas were on average 0.33 eV too low (21%), and its energies to free an H atom 0.48 eV too high (18%). Some of the measured barriers count from H₂ dissolved in the oxide, which could move that first error by 0.1 eV (6%) either way. Those are all in Si, SiGe, SiC or SiO₂, and no other material's, passivant's or step's energy was checked. r²SCAN's anharmonic X–H stretches were on average 2.6% from 12 measured ones, some of them on free surfaces. That failed our check, as it did no better between like cases than predicting no change. Against 10 measured levels of dangling bonds at Si and SiC under SiO₂, HSE06 was 0.58 eV off on average (28% of the gap). That failed our check, as it did no better between like cases than predicting no change. On Si its +1/0 levels were on average 0.31 eV too low (28%), and its 0/−1 levels 0.13 eV too high (12%). On SiC those of a C adatom over a second-layer C, which may not be the measured centre, were 2.01 eV too high (62%). On the hollow site, which was tried afterwards, its +1/0 level was 0.43 eV too low (13%), and its 0/−1 level 0.92 eV too high (28%). Against 46 measured levels of main-group defects in bulk crystals, placed in the middle of such stacks' channels, HSE06 gave a value for 43, and was 0.13 eV off on average (7% of the gap). That missed our marks, but beat predicting no change between like cases. Against 24 measured levels of transition metals placed likewise, HSE06 was 0.18 eV off on average (13% of the gap). That passed our check. Against 9 measured levels in insulators, which are less surely assigned, HSE06 gave a value for 7, and was 0.54 eV off on average (8% of the insulator's calculated gap), mostly too low. That missed our marks, but beat predicting no change between like cases. Against 36 measured valence offsets at insulators, HSE06 was 0.73 eV off on average (36% of their size), mostly too low. That missed our marks, but beat predicting no change between like cases. HSE06's isotropic hyperfine couplings were a median of 22% from 9 measured ones. That missed our marks, but beat predicting no change between like cases. This stack's HSE06 barrier for holes from 4H-SiC into amorphous SiO₂, at its (0001) face, is 0.59 eV (21%) under the median of 4 laboratories' measurements, which span 1.1 eV. This stack's HSE06 barrier for electrons from the valence edge of 4H-SiC into amorphous SiO₂, at its (0001) face, is 0.77 eV (13%) under one laboratory's measurement. A 4×4 k-mesh moved r²SCAN's formation energies of seven defects by up to 0.03 eV (about 1%) in a stack on Si that is 12 Å wide, and a Si vacancy's by 0.18 eV (about 5%) in one of 11 Å. The search for forms had one round unless the method says two, and it can miss a lower one, above all in a glass. After one round, a harder search put some charge over 0.1 eV lower in r²SCAN in 18 of 70 random defects, by 0.55 eV on average (19% of those formation energies) and up to 1.3. After two, a third round did so in 8 of 50 others, by 0.47 eV on average (23% of those formation energies) and up to 1.0. A state with fewer than two unpaired electrons had our DFT code's light search for lower electronic states, and its standard one lowered none of 180 such states. In 139 defects, VASP's r²SCAN levels on the same structures differed by 0.02 eV on average (0.8% of the first layer's HSE06 gap). In 73 cases drawn at random, a wider search from another seed found a passivated form over 0.1 eV lower in r²SCAN for 21, by up to 3.44 eV (74% of its binding energy). In 69 cases, VASP's r²SCAN binding energy on the same structures differed by 0.03 eV on average (0.5%).", "notes": ["The passivated site is the clean stack's own, which was built round this H.", "In each charge the search preferred forms in which the passivant stays as a cap on that atom. One with other bonds can be lower.", "The lone interstitial: In HSE06's charge +1 it brings the new bond C98–H281. In HSE06's charge −1 it brings the new bonds Si78–H281, Si79–H281 and Si83–H281.", "Bare: At a level outside the gap of 4H-SiC, one of the two charges would in time give its carrier to those bands. It stays at the defect here, since this thin cell's gap is wider or its own atoms hold it.", "With the passivant: No other charge was run, as no form had an orbital at the defect that could take one in that range. This cell can't show a shallow level."], "conventions": "Edges, levels and orbitals count from each functional's own valence edge of 4H-SiC, where that layer comes nearest to the bare defect, though a lone interstitial inside that layer counts from the edge at its own place. A built-in field makes that edge vary with depth, which moves any energy that changes the charge. A binding energy is what it takes to remove the passivant, and a reaction energy is negative where passivation gives energy off. An energy at an edge or at mid-gap has the Fermi level there in 4H-SiC, and each defect in its lowest held charge. Atoms keep their numbers in the clean stack, added ones follow those, and z runs across the layers. Each near atom is at its periodic image nearest the defect, so a bond may cross the cell's edge. An IAO charge is an atom's charge in our DFT code's intrinsic atomic orbitals.", "band_edges_eV": {"HSE06": {"4H-SiC": {"valence": 0.0, "conduction": 3.13}, "amorphous SiO₂": {"valence": -2.73, "conduction": 4.74}}, "HISS": {"4H-SiC": {"valence": 0.0, "conduction": 3.67}, "amorphous SiO₂": {"valence": -3.09, "conduction": 5.46}}, "TASK": {"4H-SiC": {"valence": 0.0, "conduction": 2.96}, "amorphous SiO₂": {"valence": -2.5, "conduction": 6.0}}, "r²SCAN": {"4H-SiC": {"valence": 0.0, "conduction": 2.6}, "amorphous SiO₂": {"valence": -2.29, "conduction": 4.08}}, "G₀W₀ from HSE06, in the bulk crystal, on HSE06's scale, with no like correction to the defect's levels": {"known_error": "G₀W₀'s edges aren't shown to be better than the hybrids'. It has no vertex terms or vibrations, its gap of Si is 1.41 eV, or 26% over the 1.12 measured at room temperature, and a start from r²SCAN made seven crystals' gaps 6 to 15% narrower.", "4H-SiC": {"valence": -0.68, "conduction": 3.01}}}, "binding_energy_eV": {"against a free H atom": {"with both in charge 0": {"HSE06": 4.52, "HISS": 4.54, "r²SCAN": 4.48}, "at the valence edge": {"HSE06": 4.52, "HISS": 4.54, "r²SCAN": 4.48}, "at mid-gap": {"HSE06": 4.52, "HISS": 4.54, "r²SCAN": 4.48}, "at the conduction edge": {"HSE06": 3.16, "HISS": 3.07, "r²SCAN": 3.26}}, "against interstitial H, as found at one place 7.2 Å into the 4H-SiC": {"at the valence edge, where HSE06 gives that the charge +1": {"HSE06": 2.79, "r²SCAN": 3.12}, "at mid-gap, where HSE06 gives that the charge +1": {"HSE06": 4.36, "r²SCAN": 4.42}, "at the conduction edge, where HSE06 gives that the charge −1": {"HSE06": 2.06, "r²SCAN": 2.21}}}, "reaction_energy_at_mid-gap_eV": {"exchanging atoms with H₂ molecules": {"HSE06": -2.26, "HISS": -2.28, "r²SCAN": -2.15}}, "effect on the gap of 4H-SiC": {"bare, it has a deep level in the gap; with the passivant, it is neutral across the gap": ["HSE06", "HISS", "r²SCAN"]}, "lowest_held_charges_as_the_Fermi_level_rises_through_that_gap": {"bare": {"HSE06": ["0", "−1"], "HISS": ["0", "−1"], "TASK": ["0", "−1"], "r²SCAN": ["0", "−1"]}, "passivated": {"HSE06": ["0"], "HISS": ["0"], "r²SCAN": ["0"]}}, "charge_transition_levels_eV": {"bare": {"+1/0": {"HSE06": -0.25, "HISS": -0.22, "TASK": -0.42}, "0/−1": {"HSE06": 1.78, "HISS": 2.2, "TASK": 1.36, "r²SCAN": 1.38}}, "passivated": "No deep level was found."}, "agreement_of_the_functionals": {"spread_of_the_binding_energy_at_mid-gap": "0.06 eV, or 1% of HSE06's binding energy", "all_give_the_reaction_with_the_elements_one_sign": true, "all_give_one_effect_on_the_gap": true}, "bare_at_mid-gap_in_HSE06": [{"charge": "0", "net_spin_moment_mu_B": 1, "atoms": [{"atom": "C11", "bonds_angstrom": {"Si23": 1.837, "Si24": 1.837, "Si27": 1.842}, "bond_angles_degrees": [114.3, 114.6, 115.6], "iao_charge": -0.82, "iao_charge_in_the_clean_stack": -1.0}], "largest_move_of_a_host_atom_angstrom": {"within 5 Å": 0.16, "beyond": 0.01}, "hirshfeld_spins": {"C11": 0.61}, "hyperfine_couplings_MHz": [{"atom": "C11", "isotope": "C-13", "isotropic": 111.7, "principal_values": [46.7, 46.8, 241.5]}, {"atom": "Si23", "isotope": "Si-29", "isotropic": 33.3, "principal_values": [32.0, 32.5, 35.3]}, {"atom": "Si24", "isotope": "Si-29", "isotropic": 32.5, "principal_values": [31.2, 31.5, 34.7]}, {"atom": "C39", "isotope": "C-13", "isotropic": 24.3, "principal_values": [19.2, 19.6, 34.0]}], "localised_orbitals": [{"eV": 2.2, "spin": "down", "filling": 0.0, "share_on_the_near_atoms": 0.86, "largest_shares": {"C11": 0.55}}], "included_correction_for_periodic_images_eV": 0.0}], "passivated_in_HSE06": [{"charge": "0", "net_spin_moment_mu_B": 0, "atoms": [{"atom": "C11", "bonds_angstrom": {"H184": 1.094, "Si23": 1.861, "Si24": 1.863, "Si27": 1.866}, "bond_angles_degrees": [107.6, 108.2, 109.0, 110.3, 110.3, 111.4], "iao_charge": -1.0, "iao_charge_in_the_clean_stack": -1.0}, {"atom": "H184", "bonds_angstrom": {"C11": 1.094}, "iao_charge": 0.22, "iao_charge_in_the_clean_stack": 0.22}], "distances_across_the_defect_angstrom": {"C11–H184": 1.09}, "largest_move_of_a_host_atom_angstrom": {"within 5 Å": 0.0, "beyond": 0.0}, "included_correction_for_periodic_images_eV": 0.0, "near_atoms_angstrom": {"C11": [-0.02, 0.01, 0.55], "H184": [0.02, -0.01, -0.55], "Si27": [1.68, 0.47, 1.15], "Si23": [-0.47, -1.7, 1.13], "Si24": [-1.3, 1.24, 1.1], "O264": [1.86, 1.96, -0.97], "O263": [-1.97, -0.79, -1.98], "O244": [0.82, -2.65, -0.95], "C14": [2.1, 2.18, 0.45], "C8": [0.84, -2.92, 0.49], "H189": [2.96, -0.71, -0.53], "C13": [2.98, -0.74, 0.56], "C5": [-2.19, -2.19, 0.51], "C6": [-3.02, 0.75, 0.56], "O225": [-0.88, 1.31, -2.93], "C39": [-1.29, 1.26, 3.01], "C38": [-0.45, -1.72, 3.03], "C42": [1.69, 0.5, 3.04], "Si56": [-0.02, 0.01, 3.64]}}], "hydrogen's_vibrations_in_r²SCAN": {"charge": "0", "stretches_with_only_that_bond's_atoms_moving_per_cm": [{"bond": "C11–H184", "length_angstrom": 1.095, "with_H": {"harmonic": 3058, "anharmonic_fundamental": 2944}, "with_D": {"harmonic": 2246, "anharmonic_fundamental": 2183}}], "harmonic_modes_of_its_H_with_all_other_atoms_held_per_cm": [897, 915, 2952], "their_zero_point_energy_eV": {"H": 0.295, "D": 0.209}}, "run_times": ["r²SCAN relaxation in our DFT code, 27 runs (279 to 281 atoms): 40 to 240 s each on 16 vCPUs (AMD EPYC, Intel Xeon).", "search of the defect's forms with the learned potential PET-MAD, 4 runs (279 to 281 atoms): 280 to 588 s each on 16 vCPUs (AMD EPYC, Intel Xeon).", "r²SCAN single point with a search for lower states in our DFT code, 9 runs (279 to 281 atoms): 88 to 407 s each on 16 vCPUs (AMD EPYC).", "r²SCAN rough single points on the proposed forms in our DFT code, 9 runs (279 to 281 atoms): 43 to 99 s each on 16 vCPUs (AMD EPYC).", "HSE06 relaxation in our DFT code (280 atoms): 280 s on 16 vCPUs (AMD EPYC).", "HSE06 single point with a search for lower states in our DFT code, 7 runs (279 to 281 atoms): 28 to 37 s each on one H200.", "HSE06 relaxation in our DFT code, 9 runs (279 to 281 atoms): 12 to 24 s each on one H200.", "HISS single point with a search for lower states in our DFT code, 5 runs (279 to 280 atoms): 50 to 70 s each on one H200.", "TASK single point with a search for lower states in our DFT code, 4 runs (279 to 280 atoms): 91 to 324 s each on 16 vCPUs (AMD EPYC).", "relaxations with a learned potential, and not DFT, 7 runs (280 to 281 atoms): 6 to 17 s each on one shared H100.", "r²SCAN displacements of hydrogen in our DFT code (280 atoms): 234 s on 16 vCPUs (AMD EPYC).", "HSE06 single point with a search for lower states in our DFT code (281 atoms): 32 s on one H100."]}